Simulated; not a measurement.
{"formula": "SrSnOSe", "space_group": "Pnma", "property": "lattice thermal conductivity", "of": {"temperature_K": 600}, "method": {"name": "the phonons' Boltzmann equation by relaxation times, with three-phonon and isotope scattering, and wave-like tunnelling between branches, on forces from r²SCAN+rVV10", "program": "The DFT code and phono3py 4.13, with our own scripts for the force constants", "known_error": "In our tests near 300 K, some in PBEsol, crystals that were too anharmonic for this method or had imaginary modes came out at 0.3 to 4 times the measured value."}, "notes": ["The crystal is taken as perfectly ordered, and any mixing of its elements on one kind of site, as in a solid solution, would usually lower the conductivity, and greatly if their masses differ widely.", "Wavevectors q are in the reciprocal axes of the conventional cell.", "The values leave out spin–orbit coupling.", "The remaining notes are on the crystal's structure and ground state.", "The gap in r²SCAN+rVV10 is typically 20 to 30% too narrow, by our tests."], "caution": "Some of these results are doubtful; see the notes after them.", "structure": {"cell": {"a": 7.417, "b": 3.99, "c": 12.97}, "sites": [["Sr", "4c", 0.1883, 0.25, 0.0623], ["Sn", "4c", 0.1815, 0.25, 0.7917], ["O", "4c", 0.4944, 0.25, 0.5951], ["Se", "4c", 0.123, 0.25, 0.3866]], "relaxed_in": "r²SCAN+rVV10", "starting_structure": "a calculated one from the Open Quantum Materials Database"}, "values": {"conductivity_W_per_m_K": null}, "ground_state": {"method": "r²SCAN+rVV10", "program": "dft", "energy_above_hull_meV_per_atom": 116, "magnetic_order": "none"}, "notes_on_the_results": {"notes": ["The conductivity isn't settled, since the fitted force constants give imaginary phonons, among them one of 17i cm⁻¹ at q = (0, 1/3, 0) (in the Brillouin zone of Pnma), with 54% of its kinetic energy on Se and 36% on Sn, so the crystal may be unstable at 0 K in this method, though the error from the fit or the k-points can be as large in a soft mode.", "With the imaginary modes simply left out, phono3py gives 0.56 W/(m K) at 600 K, as a mean over directions, with principal values from 0.39 to 0.79. That is by relaxation times and tunnelling, and without four-phonon scattering. It may be far off, and counts as no value. In our test in DFT, five real crystals with modes of up to 110i cm⁻¹ came out at 0.3 to 1.9 times their measured conductivities.", "Its harmonic spectrum, by frozen waves, leaves it unsettled whether any mode is imaginary."]}, "run_times": {"this_property": ["Drawing of randomly displaced supercells: 1 s on 4 vCPUs (AMD EPYC).", "r²SCAN+rVV10 single point, 90 runs: from 11 s (48 atoms, 2×2×2 k-mesh) to 60 s (80 atoms, 12 k-points) on 16 vCPUs (AMD EPYC), summing to 37 min.", "r²SCAN DFPT permittivity and Born charges with their ground state (16 atoms, 48 k-points, further k-points of its own for the field's response): 56 s on 16 vCPUs (AMD EPYC).", "phono3py, harmonic phonons, after a fit of force constants to given forces (16 atoms, 455 q-points): 67 s on 16 vCPUs (AMD EPYC).", "phono3py, phonon Boltzmann transport by relaxation times with three-phonon scattering, after a fit of force constants to given forces (16 atoms, 455 q-points): 3.4 min on 16 vCPUs (AMD EPYC).", "Together these used 11 vCPU-hours."]}}